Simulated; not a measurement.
{"formula": "Mn3Ir", "space_group": "Pm-3m", "property": "a structure, formation energy and energy above competing phases from up to four learned potentials", "method": {"name": "a look by learned potentials, starting from the crystal as relaxed in r²SCAN", "program": "UPET 0.3.1; MACE 0.3.16; ASE 3.30", "run_in": "the learned potential PET-OMATPES", "as_run": ["Learned potentials relaxed the crystal again, with its symmetry kept, so the structure and all values here come from their relaxations and not from DFT's. They give no moments and no gap. This is PET-OMATPES's structure."], "in_general": "Up to four learned potentials, and not DFT, relax the crystal, its elements and its likeliest competing phases: PET-MAD 1.6 and PET-OMATPES, which learned r²SCAN, and PET-OMat and MACE-MPA-0, which learned PBE. The first that suits it gives the values. None has dispersion or tells magnetic orders apart. For nine in ten dense, nonmagnetic crystals, volume was within 1% of r²SCAN's, and energy above competing phases within 25 meV per atom. ASE relaxes each structure, and our own scripts compare their energies. A gas is taken as a solid, with a fixed correction to r²SCAN's gas in the potentials that learned that functional.", "caveats": ["In our tests against r²SCAN, PET-OMATPES's formation energies were typically 0.05 eV too low for each Mn (with a scatter of 0.07)."]}, "notes": ["potential | learned from | space group | volume (Å³ per atom) | formation energy (eV per atom) | height above the lowest mixture (meV per atom)", "In our tests against r²SCAN, PET-OMATPES's formation energies were typically 0.05 eV too low for each Mn (with a scatter of 0.07).", "Fixed settings of the potentials' relaxations of a crystal and its competing phases, unless a run says otherwise: BFGS moves the atoms and the cell together, in steps of up to 0.15 Å, until the forces are under 0.003 eV/Å or ten energies in a row lie within 0.04 meV per atom. It stops after 300 steps, or fewer in a cell of over 20 atoms, and has then settled only if its energy moved by under 2 meV per atom in the last fifth of those steps."], "caution": "Some of these results are doubtful; see the notes after them.", "structure": {"cell": {"a": 3.817}, "sites": [["Mn", "3c", 0, 0.5, 0.5], ["Ir", "1a", 0, 0, 0]], "relaxed_in": "r²SCAN", "starting_structure": "a calculated one from the Alexandria database"}, "values": {"volume_in_a_learned_potential_at_its_own_relaxed_structure_in_Å³_per_atom": 13.9, "formation_energy_in_a_learned_potential_at_its_own_relaxed_structures_in_eV_per_atom": -0.352, "energy_above_competing_phases_in_a_learned_potential_at_its_own_relaxed_structures_in_meV_per_atom": -60}, "notes_on_the_results": {"notes": ["Learned potentials relaxed the crystal again, with its symmetry kept, so the structure and all values here come from their relaxations and not from DFT's. They give no moments and no gap. This is PET-OMATPES's structure.", "Relaxed Mn₃Ir: space group Pm-3m, 4 atoms in the primitive cell, 13.90 Å³ per atom, 10.66 g/cm³", "{\"group\": \"Pm-3m\", \"cell\": {\"a\": 3.817}, \"sites\": [[\"Mn\", \"3c\", 0, 0.5, 0.5], [\"Ir\", \"1a\", 0, 0, 0]]}", "Neighbours: Mn has 8 Mn at 2.70 Å and 4 Ir at 2.70 Å [cuboctahedron]. Ir has 12 Mn at 2.70 Å [cuboctahedron]. The shortest Ir–Ir distance is 3.82 Å.", "PET-OMATPES | r²SCAN | Pm-3m | 13.90 | −0.352 | −60", "PET-OMat | PBE | Pm-3m | 12.62 | −0.135 | −28", "MACE-MPA-0 | PBE | Pm-3m | 12.33 | −0.121 | −17", "Each potential's energies are on its own scale. It relaxed the elements too, and the listed phases that were likeliest to compete: 2 compounds of other formulas. In PET-OMATPES the energy above these competing phases is −60 meV per atom, which is the height above the mixture.", "PET-MAD is left out, since it learned from calculations without spin. Given the above, the following numbers count as no result, and can be far off. PET-MAD gave a volume of 11.56 Å³ per atom, a formation energy of −0.034 eV per atom and a height of −2 meV per atom above the lowest mixture.", "In each potential, the lowest mixture is 75% Mn₂Ir (from our own calculations, space group Cmmm) and 25% elemental Mn (space group I-43m), by atoms.", "Relaxing the crystal took 5 steps in PET-OMATPES (from PET-OMat's result), 5 steps in PET-OMat and 3 steps in MACE-MPA-0."]}, "run_times": {"this_calculation": ["The learned potentials MACE-MPA-0, PET-MAD, PET-OMat and PET-OMATPES, relaxation in each, 7 runs: from 14 s (4 atoms) to 39 s (6 atoms) on 4 vCPUs, summing to 2.9 min."]}}